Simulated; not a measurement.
{"formula": "CuNiCoO4", "space_group": "C2/m", "property": "relaxed structure and formation energy", "method": {"name": "r²SCAN+U (U = 3 eV on Cu, 2.4 eV on Ni and 2.3 eV on Co)", "program": "dft", "known_error": "On oxides, oxysalts and halides of mono- and divalent Cu in our tests, each left out of the fit of its elements' energies, it missed measured formation enthalpies by 0.02 eV per atom on average. Its competing phases and elements may have used any of our builds. Put on one zero, their energies agreed within 0.13 meV per atom in nine of ten, but about one magnetic run in fifty ended in another state."}, "notes": ["A learned potential took the relaxation's first steps, and DFT finished it. No distortion of lower symmetry was looked for, except any that an order of spins or orbitals brings, so the crystal may be unstable against one.", "The hull is built from a list of measured and predicted phases of these elements, in the same method. Most of those were relaxed by a learned potential and then loosely by DFT, which in a few left the potential's cell as it was.", "The energies of the metals with a U, and of O₂, F₂ and Cl₂, each have a shift that is fitted to measured formation enthalpies.", "The states at the Fermi level are averaged over about 0.1 eV.", "A label such as Co1 counts that element's sites, in the structure's order.", "The formation energy is relative to Cu's fitted energy, Ni's fitted energy, Co's fitted energy and O₂'s fitted energy.", "Our list of phases has no other structure of this formula, so none was compared.", "r²SCAN+U can choose the wrong magnetic order, or give one to a crystal that really has none.", "With a U, an order of the d orbitals can distort a crystal far more than it really does."], "caution": "Some of these results are doubtful; see the notes after them.", "structure": {"cell": {"a": 9.827, "b": 5.818, "c": 5.655, "beta": 124.08}, "sites": [["Cu", "4i", 0.3731, 0, 0.6214], ["Ni", "4e", 0.25, 0.25, 0], ["Co", "2a", 0, 0, 0], ["Co", "2c", 0, 0, 0.5], ["O", "4i", 0.2335, 0, 0.2091], ["O", "4i", 0.2336, 0, 0.7463], ["O", "8j", 0.0132, 0.2194, 0.7631]], "relaxed_in": "r²SCAN+U (U = 3 eV on Cu, 2.4 eV on Ni and 2.3 eV on Co)", "before_relaxation": {"source": "a calculated one from the Alexandria database", "space_group": "Imma", "cell": {"a": 5.731, "b": 5.852, "c": 8.196}, "sites": [["Cu", "4e", 0, 0.25, 0.6244], ["Ni", "4a", 0, 0, 0], ["Co", "4c", 0.25, 0.25, 0.25], ["O", "8h", 0, 0.0314, 0.2472], ["O", "8i", 0.2305, 0.25, 0.0178]]}}, "values": {"formation_energy_eV_per_atom": -0.994, "energy_above_hull_meV_per_atom": 31, "band_gap_eV": 0.0, "states_at_fermi_level_per_eV_per_atom": 0.19, "unenhanced_sommerfeld_coefficient_mJ_per_K2_per_mol_of_atoms": 0.44, "density_g_per_cm3": 6.08, "volume_Å3_per_atom": 9.56, "magnetic_order": "ferrimagnetic", "kind_of_order_is_decided_in_this_method": true, "net_moment_μB_per_formula_unit": 0.0, "dimensions_of_bonding": 3, "is_polar": false, "nearest_neighbours_Å": {"Cu–O": 1.86, "Co–O": 1.9, "Ni–O": 1.94}, "neighbours": {"Cu": "4 O (1 at 1.86, 1 at 1.93 and 2 at 1.99 Å) [CuO₄ tetrahedron]", "Ni": "6 O (4 at 1.94 and 2 at 1.99 Å) [NiO₆ octahedron, angles 82 to 98°]", "Co1 and Co2": "6 O at 1.90 to 1.91 Å [CoO₆ octahedron, angles 84 to 96°]", "O1 and O2": "1 Co at 1.90 Å, 1 Cu at 1.86 to 1.93 Å and 2 Ni at 1.94 to 1.99 Å", "O3": "2 Co at 1.91 Å, 1 Ni at 1.94 Å and 1 Cu at 1.99 Å"}, "shortest_distances_of_other_pairs_Å": {"Co–Co": 2.83, "Ni–Co": 2.86, "Ni–Ni": 2.91, "Cu–Ni": 3.33, "Cu–Co": 3.33, "Cu–Cu": 3.46}, "lowest_mixture_of_other_formulas": [{"formula": "Co3O4", "space_group": "Fd-3m", "share_of_atoms": 0.333, "formation_energy_eV_per_atom": -1.309, "structure_is_from": "the Materials Project"}, {"formula": "Ni7O8", "space_group": "Fm-3m", "share_of_atoms": 0.306, "formation_energy_eV_per_atom": -1.166, "structure_is_from": "our own calculations"}, {"formula": "CuO", "space_group": "C2/c", "share_of_atoms": 0.286, "formation_energy_eV_per_atom": -0.813, "structure_is_from": "the Materials Project"}, {"formula": "O2", "share_of_atoms": 0.075}], "energy_above_that_mixture_meV_per_atom": 31}, "notes_on_the_results": {"notes": ["The crystal's relaxation began in space group Imma with 14 atoms in the primitive cell, and didn't keep that symmetry.", "Through its 4 O, Cu shares corners with 6 Ni and 6 Co. Through its 6 O, Ni shares edges with 2 Ni and 4 Co, and corners with 6 Cu. Through its 6 O, each Co shares edges with 4 Ni and 2 Co, and corners with 6 Cu.", "Occupations of the d shells' natural orbitals, out of 1 for each spin, with U = 2.3 eV on Co and 3 eV on Cu and 2.4 eV on Ni: Cu, majority 0.99 × 5 and minority 0.99 × 2, 0.97, 0.95, 0.46; Ni, majority 1.00 × 2, 0.99, 0.90, 0.79 and minority 1.00 × 3, 0.27, 0.24; Co1, majority 1.00 × 2, 0.99, 0.33 × 2 and minority 0.99, 0.97 × 2, 0.35, 0.34; Co2, majority 1.00 × 2, 0.99, 0.33 × 2 and minority 0.99, 0.97, 0.95, 0.35 × 2.", "The electrons with a U may settle in several states, and this is the lowest that a search found in this cell. The orbitals with a U have less symmetry than the starting structure, and the atoms were free to follow.", "Its electrons could fill whole bands, but these overlap the next by at least 0.84 eV.", "The crystal comes out as a metal with its U, which suits insulators: a U favours moments, and an order of charges or orbitals that would open a gap can be missed."]}, "run_times": {"relaxation_and_ground_state": ["The learned potential PET-OMat, first guess at the structure, which DFT may not use (14 atoms): 10 s on 4 vCPUs (AMD EPYC).", "r²SCAN+U single point, 2 runs (14 atoms, 4×4×4 k-mesh, spin-polarised): 59 s to 3.5 min each on 4 vCPUs (AMD EPYC).", "r²SCAN+U single point, 4 runs (spin-polarised, light settings): from 3.1 min (14 atoms, 192 k-points) to 12 min (28 atoms, 96 k-points) on 16 vCPUs (AMD EPYC), summing to 25 min.", "r²SCAN+U single point (14 atoms, 648 k-points, spin-polarised): 5.0 min on 32 vCPUs (Intel Xeon).", "r²SCAN+U search for the lowest filling of the orbitals, 5 runs (14 atoms, spin-polarised, light settings): from 20 s (3×3×3 k-mesh) to 6.2 min (16 k-points) on 4 vCPUs (AMD EPYC), summing to 17 min.", "r²SCAN+U single point, 16 runs (14 atoms): from 12 s (48 k-points, spin-polarised, light settings) to 46 s (4×4×4 k-mesh, spin-polarised) on 4 vCPUs (AMD EPYC), summing to 6.6 min.", "r²SCAN+U single point, 24 runs (spin-polarised, light settings): from 12 s (14 atoms, 192 k-points) to 3.1 min (28 atoms, 96 k-points) on 16 vCPUs (AMD EPYC), summing to 25 min.", "r²SCAN+U relaxation, 13 runs: from 11 s (14 atoms, 300 k-points, 2 steps) to 8.0 min (28 atoms, 150 k-points, spin-polarised, 13 steps) on 16 vCPUs (AMD EPYC), summing to 22 min.", "r²SCAN+U relaxation, with its SCF unconverged (14 atoms, 294 k-points, spin-polarised): 3.0 min on 16 vCPUs (AMD EPYC).", "r²SCAN+U relaxation (14 atoms, 294 k-points, spin-polarised, 6 steps): 12 min on 32 vCPUs (AMD EPYC).", "r²SCAN+U single point, with its SCF unconverged (14 atoms, 648 k-points, spin-polarised): 6.0 min on 16 vCPUs (AMD EPYC).", "r²SCAN+U single point with band energies, 2 runs (14 atoms, 700 k-points, spin-polarised): 25 s (bands at 20 k-points) and 44 s (bands at 418 k-points) on 16 vCPUs (AMD EPYC).", "Together these used 33 vCPU-hours."]}}